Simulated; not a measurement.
{"formula": "Sn5Se4", "space_group": "P2_1/c", "property": "effective masses", "method": {"name": "r²SCAN+rVV10 without spin–orbit coupling or phonons, as the bare bands' conductivity masses, averaged over each edge's carriers at 300 K", "program": "The DFT code and BoltzTraP2 26.3.1"}, "notes": ["A carrier's mass is the harmonic mean over directions.", "The distance to the next band is the least at one k-point, among the states within 0.1 eV of the edge.", "Coordinates of k are in the reciprocal axes of the conventional cell."], "caution": "Some of these results are doubtful; see the notes after them.", "values": {"electron_mass_mₑ": 0.37, "electron_masses_by_direction_mₑ": {"along b": 0.25, "at 8° from [101]": 0.3, "at 20° from [10−1]": 1.2}, "electron_density_of_states_mass_mₑ": 0.62, "effective_density_of_conduction_states_at_300_K_per_cm3": 1.2e+19, "conduction_bottom_at": "near k = (0.05, 0, −0.1)", "distance_to_the_next_conduction_band_eV": 0.38, "hole_mass_mₑ": 0.33, "hole_masses_by_direction_mₑ": {"at 18° from a": 0.29, "along b": 0.31, "at 18° from the normal to the ab plane": 0.43}, "hole_density_of_states_mass_mₑ": 0.89, "effective_density_of_valence_states_at_300_K_per_cm3": 2.1e+19, "valence_top_at": "near k = (0.1, 0.3, −0.31)", "distance_to_the_next_valence_band_eV": 0.35}, "structure": {"cell": {"a": 7.654, "b": 5.778, "c": 12.435, "beta": 109.32}, "sites": [["Sn", "2a", 0, 0, 0], ["Sn", "4e", 0.1825, 0.173, 0.7028], ["Sn", "4e", 0.3553, 0.7354, 1.0292], ["Se", "4e", 0.0967, 0.1333, 0.372], ["Se", "4e", 0.4298, 0.6148, 0.343]], "relaxed_in": "r²SCAN+rVV10", "starting_structure": "a calculated one from the Open Quantum Materials Database"}, "ground_state": {"method": "r²SCAN+rVV10", "program": "dft", "energy_above_hull_meV_per_atom": 97, "magnetic_order": "none"}, "notes_on_the_results": {"notes": ["The gap of these bands, 0.19 eV, is well under HSE06's with spin–orbit coupling, 0.35, so a light band's mass is probably too light.", "The remaining notes are on the crystal's structure and ground state.", "The crystal's relaxation moved far from the starting structure.", "In r²SCAN+rVV10, a gap as narrow as this crystal's is often half the real one, or less."], "on_the_method": {"known_error": "These bands' gap is far from HSE06's, which our tests don't cover, and a light band's mass can then be off by a factor of two or more."}}, "run_times": {"this_property": ["r²SCAN+rVV10 single point with band energies, 7 runs (18 atoms, 48 k-points): from 13 s (bands at 2 k-points) to 97 s (bands at 320 k-points) on 16 vCPUs (AMD EPYC), summing to 5.6 min.", "BoltzTraP2, band interpolation and Boltzmann transport (18 atoms, 4 bands, 780 irreducible k-points): 28 s on 4 vCPUs (Intel Xeon).", "Together these used 91 vCPU-minutes."]}}